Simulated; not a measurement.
{"formula": "La2O2Te", "space_group": "I4/mmm", "property": "relaxed structure and ground state", "method": {"name": "r²SCAN0", "program": "dft", "in_general": "The crystal is relaxed with density functional theory in a plane-wave PAW code, using r²SCAN0, a hybrid of r²SCAN with a quarter of exact exchange, with spin. DFT starts from a learned potential's guess (PET-MAD or PET-OMat) where that lies near the starting structure, and from the starting structure too where the guess goes far. A few collinear magnetic orders are tried wherever a moment survives, and the relaxation keeps the starting symmetry unless such an order lowers it. All this is at 0 K, for perfectly ordered crystals, without zero-point energy, spin–orbit coupling, a Hubbard U or long-range dispersion forces. Here r²SCAN relaxes each crystal first and searches its magnetic orders. r²SCAN0 then relaxes it again on a coarser k-mesh, and its energy is corrected to the usual mesh by the change that r²SCAN shows between the two. In HSE06, where we tested it, that leaves an error of about 2 meV per atom in an insulator, and up to 20 in a metal. Where both functionals give a crystal no moments and a gap of over 0.15 eV, and r²SCAN shows that the coarser mesh displaces its structure, that is corrected in the same way.", "caveats": ["Here k is in the reciprocal axes of the conventional cell. r²SCAN0 is meant for wide gaps. In our tests, those that it put under 5 eV were 0.8 eV too wide on average.", "Spin–orbit coupling, which is left out, may narrow this gap. In our tests on 257 tellurides, pooled over methods from PBE and r²SCAN to hybrids and G₀W₀, it took 0.2 eV off the gap in the median, and up to 0.6."]}, "structure": {"cell": {"a": 4.12, "c": 13.133}, "sites": [["La", "4e", 0, 0, 0.3406], ["O", "4d", 0, 0.5, 0.25], ["Te", "2a", 0, 0, 0]], "relaxed_in": "r²SCAN0", "starting_structure": "a measured one from the Crystallography Open Database", "before_relaxation": {"space_group": "I4/mmm", "cell": {"a": 4.123, "c": 13.096}, "sites": [["La", "4e", 0, 0, 0.3417], ["O", "4d", 0, 0.5, 0.25], ["Te", "2a", 0, 0, 0]]}}, "values": {"volume_Å3_per_atom": 22.29, "density_g_per_cm3": 6.52, "formation_energy_eV_per_atom": -3.422, "band_gap_eV": 3.71, "least_direct_gap_eV": 4.01, "magnetic_order": "none"}, "measured": ["Measured at an unlisted temperature: a = 4.123 Å and c = 13.096 Å (Weber and Schleid, Zeitschrift für anorganische und allgemeine Chemie 625, 1833, 1999; COD 1522145). The relaxed volume is 0.1% larger. In the measured cell, the relaxed fractional coordinates put every atom within 0.02 Å of its measured place."], "notes_on_the_results": {"notes": ["Relaxed La₂O₂Te: space group I4/mmm, 5 atoms in the primitive cell, 22.29 Å³ per atom, 6.52 g/cm³", "Neighbours: La has 4 O at 2.38 Å and 4 Te at 3.59 Å [LaO₄Te₄ square antiprism]. O has 4 La at 2.38 Å. Te has 8 La at 3.59 Å. The shortest La–La distance is 3.76 Å.", "Formation energy: −3.422 eV per atom, from double hcp La (space group P6_3/mmc), O₂ molecules and trigonal Te (space group P3_121).", "Magnetism: no moments.", "r²SCAN had relaxed the crystal to 22.46 Å³ per atom.", "Band gap (r²SCAN0): 3.71 eV, indirect, from a point near k = (0.3, 0, 0) to a point near k = (0.4, 0.4, 1). The least direct gap is 4.01 eV, at the zone-boundary point k = (0, 0, 1). Spin–orbit coupling, which is left out, may narrow this gap. In our tests on 257 tellurides, pooled over methods from PBE and r²SCAN to hybrids and G₀W₀, it took 0.2 eV off the gap in the median, and up to 0.6. On this structure r²SCAN's gap is 2.47 eV, from a point near k = (0.3, 0, 0) to the zone-boundary point k = (0, 0, 1), and its least direct gap is 2.58 eV. Here k is in the reciprocal axes of the conventional cell. r²SCAN0 is meant for wide gaps. In our tests, those that it put under 5 eV were 0.8 eV too wide on average."]}, "run_times": {"this_calculation": ["r²SCAN single point, 4 runs (5 atoms): from 5 s (400 k-points) to 14 s (100 k-points, spin-polarised) on 4 vCPUs, summing to 31 s.", "r²SCAN relaxation (5 atoms, 100 k-points, 6 steps): 6 s on 4 vCPUs (AMD EPYC).", "r²SCAN0 relaxation (5 atoms, 75 k-points, 4 steps): 15 s on 16 vCPUs (Intel Xeon).", "r²SCAN single point with band energies, 3 runs (5 atoms, 100 k-points): from 4 s (bands at 10 k-points) to 19 s (bands at 61 k-points) on 4 vCPUs, summing to 28 s.", "r²SCAN0 single point with band energies (5 atoms, 147 k-points, bands at 4 k-points): 47 s on 16 vCPUs (Intel Xeon).", "Together these used 21 vCPU-minutes."]}}